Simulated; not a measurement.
{"formula": "NdPtSi", "space_group": "I4_1md", "property": "plasma frequency and Fermi velocity", "method": {"name": "r²SCAN", "program": "Our DFT code and BoltzTraP2 26.3.1", "known_error": "In our tests on 28 metals, its plasma frequencies missed the measured ones by 13% in the median and were mostly too high, most of all in the magnets Fe and FeSn, at 1.7 and 2.6 times the measured."}, "notes": ["BoltzTraP2 interpolated the bands from 387 irreducible k-points. The sums over the Fermi surface are at 300 K, without spin–orbit coupling. The plasma frequency is Drude's, unscreened. All electrons are taken to have one mean free path λ, which isn't calculated. Correlations that make electrons heavier are left out.", "The remaining notes are on the crystal's structure and ground state.", "Nd is calculated as trivalent, with its 4f electrons held in the core, so their moment and levels are left out. Its PAW file is pslibrary's, regenerated with an added f projector that was set by agreement with VASP.", "The ground state's values with spin–orbit coupling are our DFT code's without it, plus the changes that VASP finds in r²SCAN, since our DFT code can't add it with our PAW files that hold 4f electrons in the core."], "structure": {"cell": {"a": 4.218, "c": 14.387}, "sites": [["Nd", "4a", 0, 0, 0], ["Pt", "4a", 0, 0, 0.4119], ["Si", "4a", 0, 0, 0.5804]], "relaxed_in": "r²SCAN", "starting_structure": "a calculated one from the Materials Project"}, "values": {"plasma_frequency_eV": 3.57, "rms_fermi_velocity_1e5_m_per_s": 3.9, "resistivity_times_mean_free_path_1e-16_ohm_m2": 16.8, "lowest_plasma_frequency_eV": 3.39, "highest_plasma_frequency_eV": 3.66, "resistivity_times_mean_free_path_along_best_axis_1e-16_ohm_m2": 15.5, "resistivity_times_mean_free_path_along_worst_axis_1e-16_ohm_m2": 20.3}, "ground_state": {"method": "r²SCAN", "program": "our DFT code", "energy_above_hull_meV_per_atom": 0, "magnetic_order_without_4f_moments": "none"}, "notes_on_the_results": {"notes": ["The plasma frequency is 3.66 eV in the ab plane and 3.39 along c, with a root mean square of 3.57.", "The resistivity times λ is 15.5 × 10⁻¹⁶ Ω m² in the ab plane and 20.3 along c, with a harmonic mean of 16.8."]}, "run_times": {"this_property": ["Our DFT code, r²SCAN single point with band energies, 2 runs (6 atoms, 400 k-points): 16 s (bands at 65 k-points) and 27 s (bands at 161 k-points) on 4 vCPUs (Intel Xeon).", "Our DFT code, r²SCAN single point with band energies, 3 runs (6 atoms, 400 k-points): from 9 s (bands at 387 k-points) to 20 s (bands at 320 k-points) on 16 vCPUs, summing to 41 s.", "BoltzTraP2, band interpolation and Boltzmann transport, 3 runs (6 atoms, 7 bands): from 4 s (161 irreducible k-points) to 5 s (387 irreducible k-points) on 4 vCPUs (AMD EPYC), summing to 14 s.", "Together these used 15 vCPU-minutes."]}}